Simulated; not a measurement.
{"formula": "Tl2AgCuCl6", "space_group": "I4/mmm", "property": "electric field gradients and quadrupole couplings", "method": {"name": "r²SCAN+U+rVV10 (U = 3 eV on Cu)", "program": "dft", "known_error": "In our tests on 74 crystals, none a known magnet or with a U, 83 quadrupole couplings lay typically 10% from the measured ones, but small ones can be far off, and in four salts with nearly degenerate d orbitals Fe's Mössbauer splittings were mostly 1.6 to 3 times too large."}, "notes": ["The gradients are for atoms at rest. Vzz is the tensor's principal value of largest size. A coupling is the size of eQVzz/h, for the isotope's tabulated quadrupole moment Q (Stone, IAEA, INDC(NDS)-0833, 2021). A site's number counts its element's sites in the structure's order.", "Spin–orbit coupling is left out, which can move the gradients at and beside Tl. In our tests it moved some heavy elements' by next to nothing, and Bi's in Bi₂Se₃ by over half.", "We haven't compared a gradient at Tl with measurement, so the known error doesn't cover it.", "The remaining notes are on the crystal's structure and ground state.", "r²SCAN+U+rVV10 can choose the wrong magnetic order, or give one to a crystal that really has none."], "caution": "The crystal's structure or ground state is in some doubt; see the notes after the results.", "structure": {"cell": {"a": 6.899, "c": 10.056}, "sites": [["Tl", "4d", 0, 0.5, 0.25], ["Ag", "2a", 0, 0, 0], ["Cu", "2b", 0, 0, 0.5], ["Cl", "4e", 0, 0, 0.241], ["Cl", "8h", 0.2658, 0.2658, 0]], "relaxed_in": "r²SCAN+U+rVV10 (U = 3 eV on Cu)", "starting_structure": "a calculated one from the Alexandria database"}, "values": {"sites": {"Tl": {"Vzz_1e21_V_per_m2": 0.89, "asymmetry": 0.38}, "Ag": {"Vzz_1e21_V_per_m2": 2.06, "asymmetry": 0.11}, "Cu": {"Vzz_1e21_V_per_m2": -7.85, "asymmetry": 0.16, "Vzz_axis": "along c", "isotope": "63Cu", "quadrupole_coupling_size_MHz": 41.8, "highest_NQR_line_MHz": 21.0}, "Cl1": {"Vzz_1e21_V_per_m2": 17.5, "asymmetry": 0.02, "isotope": "35Cl", "quadrupole_coupling_size_MHz": 34.6, "highest_NQR_line_MHz": 17.3}, "Cl2": {"Vzz_1e21_V_per_m2": 21.5, "asymmetry": 0.04, "isotope": "35Cl", "quadrupole_coupling_size_MHz": 42.4, "highest_NQR_line_MHz": 21.2}}}, "ground_state": {"method": "r²SCAN+U+rVV10", "program": "dft", "energy_above_hull_meV_per_atom": 28, "magnetic_order": "antiferromagnetic"}, "notes_on_the_results": {"notes": ["By Löwdin's projections, Cu's d orbitals hold 9.52 electrons, and dxy + dx²−y² − (dxz + dyz)/2 − dz² is −0.32, with z along the axis of Vzz. These counts move charge from anions to cations, so they compare only between sites with like neighbours, and to about 0.03 electron. A positive imbalance makes Vzz more positive, but uneven p orbitals, which aren't counted, often outweigh it.", "At Tl, Ag, Cl1 and Cl2, a coarser mesh of k-points may change the gradient by up to a quarter, or by 0.04 × 10²¹ V/m² where it is small.", "The gradients are those of the magnetic state, whose order, uneven filling of the orbitals or slight distortion can give a site a gradient or an asymmetry that the structure's symmetry forbids. Where it makes a site's atoms differ, the largest is given. Vzz runs from +19.4 to +21.5 at Cl2. An NQR line leaves out the hyperfine field of that order, which would split it.", "The remaining notes are on the crystal's structure and ground state.", "In its magnetic order, a distortion strains the crystal by up to 0.8% and shifts atoms by up to 0.04 Å, which is averaged out in the structure that is given.", "The electrons with a U may settle in several states, and this is the lowest that a search found in this cell.", "The crystal comes out as a metal with its U, which suits insulators: a U favours moments, and an order of charges or orbitals that would open a gap can be missed."]}, "run_times": {"this_property": ["r²SCAN+U+rVV10 single point with electric field gradients, 2 runs (20 atoms, spin-polarised): 55 s (192 k-points) and 1.8 min (392 k-points) on 16 vCPUs (Intel Xeon).", "r²SCAN+U+rVV10 single point (20 atoms, 216 k-points, spin-polarised): 1.7 min on 16 vCPUs (Intel Xeon).", "Together these used 72 vCPU-minutes."]}}